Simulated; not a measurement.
{"formula": "ZnAlON", "space_group": "Pca2_1", "property": "band gap under pressure", "method": {"name": "r²SCAN, from cells of slightly less and more volume with the shape and atoms relaxed, at 0 K", "program": "dft", "known_error": "In our tests of r²SCAN on nine mostly stiff crystals without moments, the gap's dE/d ln V was on average 1.0 eV from the measured one and its dE/dP 7 meV per GPa, though a soft crystal's error per GPa can be many times that."}, "notes": ["The remaining notes are on the crystal's structure and ground state.", "The gap in r²SCAN is typically 20 to 30% too narrow, by our tests."], "values": {"gap_slope_with_pressure_meV_per_GPa": 26.9, "gap_slope_with_log_volume_eV": -3.67, "least_direct_gap_slope_with_log_volume_eV": -3.66, "hydrostatic_bulk_modulus_GPa": 137}, "structure": {"cell": {"a": 5.38, "b": 7.073, "c": 5.049}, "sites": [["Zn", "4a", 0.1588, 0.0651, 0], ["Al", "4a", 0.0774, 0.6168, 0.1065], ["O", "4a", 0.1296, 0.5533, 0.7621], ["N", "4a", 0.0265, 0.1465, 0.6612]], "relaxed_in": "r²SCAN", "starting_structure": "a calculated one from the Open Quantum Materials Database"}, "ground_state": {"method": "r²SCAN", "program": "dft", "energy_above_hull_meV_per_atom": 65, "band_gap_eV": 1.84, "magnetic_order": "none"}, "notes_on_the_results": {"notes": ["With 2% less and more volume (steps of 0.02 in ln V), and the shape and atoms relaxed, the pressure changes by +2.76 and −2.71 GPa, which is a bulk modulus of 137 GPa. Each 1% of volume changes a by 0.28%, b by 0.36% and c by 0.35%.", "The r²SCAN gap changes by +72 meV when squeezed and by −75 meV when stretched, so dE/d ln V is −3.67 eV and dE/dP is 26.9 meV per GPa.", "The least direct gap changes by +71 meV when squeezed and by −75 meV when stretched, so its dE/d ln V is −3.66 eV and its dE/dP is 26.8 meV per GPa.", "The remaining notes are on the crystal's structure and ground state.", "The crystal lies 65 meV per atom above another structure of this formula, one from OQMD in space group Pmc2_1."]}, "run_times": {"this_property": ["r²SCAN relaxation in a fixed cell, 6 runs (16 atoms, 200 k-points): from 13 s (2 steps) to 22 s (5 steps) on 16 vCPUs, summing to 1.9 min.", "r²SCAN single point with band energies, 3 runs (16 atoms, bands at 44 k-points): from 14 s (54 k-points) to 17 s (72 k-points) on 4 vCPUs (AMD EPYC), summing to 47 s.", "Together these used 33 vCPU-minutes."]}}